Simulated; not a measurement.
{"molecule": "Si(OMe)3(OEt)", "what": "How ethoxytrimethoxysilane ionises, takes up an electron and breaks into ions, in the gas", "formula": "C5H14O4Si", "ligands": {"OMe": "methoxo", "OEt": "ethoxo"}, "about": "Each species is calculated as one molecule in vacuum, in its lowest form found. Molecules are chosen to fill series, and some have never been made.", "series": ["The ions of Si(OEt)X3, in the gas", "The ions of Si(OMe)3X, in the gas", "The ions of Si(OMe)ₙ(OEt), in the gas", "The ions of Si(OMe)₄₋ₙ(OEt)ₙ, in the gas", "Ions by the loss of X from Si(OEt)X3, in the gas", "Ions by the loss of OMe from Si(OMe)3X, in the gas", "Ions by the loss of OMe from Si(OMe)ₙ(OEt), in the gas", "Ions by the loss of OEt from Si(OEt)X3, in the gas", "Ions by the loss of X from Si(OMe)3X, in the gas", "Ions by the loss of OEt from Si(OMe)ₙ(OEt), in the gas"], "method": {"program": "PySCF 2.15.1, with density fitting. Our own code converges most of its orbitals, by direct minimisation, moves the atoms, and does some of its sums in a faster order.", "structures": "Relaxed in ωB97X-D3(BJ) and def2-TZVP (def2-SVP on C and H past 12 atoms), with core potentials beyond Kr, and with diffuse s and p functions for an anion. Differences of its forces gave the harmonic vibrations. Hirshfeld's charges and spins rest on spherical, spin-restricted Hartree–Fock atoms in their ground configurations, with fractional fillings.", "search": "A neutral's shapes, conformers and spins were searched with the learned potential OrbMol-v2, and then with DFT. Each ion was relaxed in its likely spins, first in def2-SVP, from the neutral's structure, from forms that the potential proposed and, with up to 8 atoms, from stretched and bent ones. It's the lowest form that any start reached, even if its bonds changed. Other isomers weren't searched for, and may lie lower.", "energies": "Differences of single points on those structures, with all electrons and scalar relativity (X2C), in x2c-TZVPPall with diffuse s, p and d functions (on H, x2c-TZVPall with a diffuse s). Each electronic state is the lowest found in ωB97X-D3(BJ), and the other methods start from it. Open shells are unrestricted, and so is a singlet where that was found to lower it. The main method is ωB97M-V, whose VV10 term is added after convergence, and B2GP-PLYP is a double hybrid. Each species has the spin that is lowest in ωB97M-V, unless all three other functionals put another lower. PBE0, and r²SCAN more so, tend to spread a hole or an extra electron too widely, which makes such ions too stable. An anion counts only if it holds its electron, in ωB97M-V and at its own structure, since the energy of one that doesn't depends on the basis.", "shared_terms": "Every method's value includes the same spin–orbit shift, from two-component X2C with Boettger's screening, in a split-valence basis, with 30% exact and 70% non-collinear Slater exchange, whose spin part is scaled where a transition metal's spin would otherwise change. In tests that scaling itself lowered a state by up to 0.14 eV (2% of an ionisation energy), and which states had it isn't recorded. The shift can also miss much of a degenerate level's lowering, which matters most in small radicals of heavy metals. Adiabatic values and thresholds are for 0 K, with the same unscaled zero-point energies. Vertical ones have none. An affinity is positive where the anion lies below the neutral.", "neutrals_whose_search_was_refined_in_PBE0-D3(BJ)_in_dft": ["Si(OMe)3(OEt)", "Si(OMe)2(OEt)", "OCH3", "Si(OMe)3", "OEt"]}, "checks_against_measurements": ["On 58 measured vertical ionisation energies of main-group molecules (all closed-shell, and mostly halides, hydrides and organics), ωB97M-V is off by a mean of 0.14 eV (1.3%), which passes the limit of 3% that was set beforehand, as do its trends. It had no case like this one, so this counts as unchecked.", "On 34 measured adiabatic ionisation energies of main-group molecules (mostly small hydrides, halides and alkyls, and none of Ga, In, Sn or Zn), ωB97M-V is off by a mean of 0.16 eV (1.6%), which passes the limit of 3% that was set beforehand, as do its trends. It had no case like this one, so this counts as unchecked.", "On 16 measured thresholds of dissociative ionisation (of halomethanes, three hydrides and three carbonyls), ωB97M-V is off by a mean of 0.25 eV (2.1%), which passes the limit of 3% that was set beforehand, as do its trends. It had no case like this one, so this counts as unchecked.", "Vertical affinities and the other thresholds have no check of their own."], "check_of_the_search": "120 of these molecules, of up to 25 atoms, were drawn at random and calculated again from other starts, with twice the search. Of 63 main-group ones, 59 kept their ionisation energies and adiabatic affinity within 0.05 eV (about 0.5% of an ionisation energy), and in 1 a value changed by over 0.2 eV or only one search found the ion. Of 57 with a transition metal, 54 kept their ionisation energies and adiabatic affinity within 0.05 eV (about 0.5% of an ionisation energy), and in none a value changed by over 0.2 eV or only one search found the ion.", "check_in_a_second_code": "Psi4 1.11 repeated ωB97M-V's single points for 56 small molecules drawn at random, from its own first guess and with no search for the electronic state. Of 99 adiabatic ionisation energies and affinities, 88 agree within 0.02 eV (about 0.2% of an ionisation energy, or 1% of an affinity), and 9 differ by over 0.1 eV. In 8 of those Psi4's total energies are the higher, as they would be if it stopped in a higher state. The median difference is 0.3 meV. ", "doubts": ["Some of these results are doubtful; see the notes after them."], "ionisation": {"vertical_ionisation_energy": {"eV": {"ωB97M-V": 10.29, "PBE0-D3(BJ)": 9.75, "r²SCAN-D4": 9.27, "B2GP-PLYP-D3(BJ)": 10.25}, "agreement": "They agree on its sign, and span 1.02 eV (10% of ωB97M-V's).", "of_which_eV": {"spin–orbit": 0.0}}, "adiabatic_ionisation_energy": {"eV": {"ωB97M-V": 9.46, "PBE0-D3(BJ)": 9.24, "r²SCAN-D4": 8.99, "B2GP-PLYP-D3(BJ)": 9.51}, "agreement": "They agree on its sign, and span 0.52 eV (5% of ωB97M-V's).", "of_which_eV": {"zero-point": -0.06, "spin–orbit": 0.0}}, "the_ion's_relaxation_from_the_neutral's_structure_in_ωB97M-V_eV": -0.77, "the_orbital_that_is_emptied_in_ωB97M-V": {"percent_on": {"O 2p": 75, "C 2p": 13, "H 1s": 10}, "rms_radius_Å": 2.0, "without_that_electron_it_is_a": "doublet"}}, "attachment": {"notes": ["At the neutral's structure, Si(OMe)3(OEt)⁻ isn't bound in these calculations, so no vertical affinity is given.", "No form of Si(OMe)3(OEt)⁻ was found that holds its electron and lies less than 1 eV above Si(OMe)3(OEt), in ωB97X-D3(BJ) and without zero-point energy."]}, "breaking": {"a_threshold_is": "The least energy that an electron has to bring, for two parts at rest in their lowest forms. An ion can appear later than that, since no barrier or rate of breaking is calculated, and attachment happens only at the molecule's resonances, which aren't calculated either. A negative threshold means that the step gives out energy. To break a bond into neutrals or an ion pair, an electron usually has to excite the molecule first, which can take several eV more than the energy given. Only the breaks that are listed were calculated, and another, such as one within a ligand or the loss of H2 or HX, may need less.", "breaks": [{"parts": [{"species": "Si(OMe)2(OEt)", "name": "ethoxodimethoxosilicon", "spins": {"Si(OMe)2(OEt)": "doublet", "Si(OMe)2(OEt)⁺": "singlet", "Si(OMe)2(OEt)⁻": "singlet"}, "in_ωB97M-V_eV": {"adiabatic ionisation energy": 5.86, "adiabatic electron affinity": 1.55}}, {"species": "OCH3", "name": "methoxy radical", "spins": {"OCH3": "doublet", "OCH3⁺": "singlet", "OCH3⁻": "singlet"}, "in_ωB97M-V_eV": {"adiabatic ionisation energy, to OCH3⁺ (rearranged)": 7.17, "adiabatic electron affinity": 1.46}, "notes": ["OCH3⁺ has 1 stretched or broken C–H bond (1.89 Å) and 1 new O–H contact at a bonding distance (0.98 Å).", "In the search's def2-SVP, the lowest form with the neutral's bonds is a triplet 3.5 eV higher, which may not be a minimum."]}], "thresholds": [{"bond dissociation energy at 0 K": "Si(OMe)3(OEt) → Si(OMe)2(OEt) + OCH3", "eV": {"ωB97M-V": 5.36, "PBE0-D3(BJ)": 5.02, "r²SCAN-D4": 4.96, "B2GP-PLYP-D3(BJ)": 5.32}, "agreement": "They agree on its sign, and span 0.40 eV (7% of ωB97M-V's).", "of_which_eV": {"zero-point": -0.21, "spin–orbit": 0.0}}, {"dissociative ionisation": "e⁻ + Si(OMe)3(OEt) → Si(OMe)2(OEt)⁺ + OCH3 + 2 e⁻", "eV": {"ωB97M-V": 11.22, "PBE0-D3(BJ)": 11.09, "r²SCAN-D4": 11.07, "B2GP-PLYP-D3(BJ)": 11.2}, "agreement": "They agree on its sign, and span 0.15 eV (1% of ωB97M-V's).", "of_which_eV": {"zero-point": -0.16, "spin–orbit": 0.0}, "dissociation_energy_of_Si(OMe)3(OEt)⁺_into_these_in_ωB97M-V_eV": 1.75}, {"dissociative ionisation": "e⁻ + Si(OMe)3(OEt) → Si(OMe)2(OEt) + OCH3⁺ (rearranged) + 2 e⁻", "eV": {"ωB97M-V": 12.54, "PBE0-D3(BJ)": 12.39, "r²SCAN-D4": 12.4, "B2GP-PLYP-D3(BJ)": 12.49}, "agreement": "They agree on its sign, and span 0.15 eV (1% of ωB97M-V's).", "of_which_eV": {"zero-point": -0.1, "spin–orbit": 0.0}, "dissociation_energy_of_Si(OMe)3(OEt)⁺_into_these_in_ωB97M-V_eV": 3.07}, {"dissociative attachment": "e⁻ + Si(OMe)3(OEt) → Si(OMe)2(OEt)⁻ + OCH3", "eV": {"ωB97M-V": 3.81, "PBE0-D3(BJ)": 3.71, "r²SCAN-D4": 3.72, "B2GP-PLYP-D3(BJ)": 4.01}, "agreement": "They agree on its sign, and span 0.30 eV (8% of ωB97M-V's).", "of_which_eV": {"zero-point": -0.28, "spin–orbit": 0.0}}, {"dissociative attachment": "e⁻ + Si(OMe)3(OEt) → Si(OMe)2(OEt) + OCH3⁻", "eV": {"ωB97M-V": 3.9, "PBE0-D3(BJ)": 3.65, "r²SCAN-D4": 3.57, "B2GP-PLYP-D3(BJ)": 3.82}, "agreement": "They agree on its sign, and span 0.33 eV (8% of ωB97M-V's).", "of_which_eV": {"zero-point": -0.24, "spin–orbit": 0.0}}, {"ion pair": "e⁻ + Si(OMe)3(OEt) → Si(OMe)2(OEt)⁺ + OCH3⁻ + e⁻", "eV": {"ωB97M-V": 9.76, "PBE0-D3(BJ)": 9.71, "r²SCAN-D4": 9.68, "B2GP-PLYP-D3(BJ)": 9.7}, "agreement": "They agree on its sign, and span 0.08 eV (1% of ωB97M-V's).", "of_which_eV": {"zero-point": -0.19, "spin–orbit": 0.0}}]}, {"parts": [{"species": "Si(OMe)3", "name": "trimethoxosilicon", "spins": {"Si(OMe)3": "doublet", "Si(OMe)3⁺": "singlet", "Si(OMe)3⁻": "singlet"}, "in_ωB97M-V_eV": {"adiabatic ionisation energy": 5.95, "adiabatic electron affinity": 1.53}}, {"species": "OEt", "name": "ethoxyl radical", "spins": {"OEt": "doublet", "OEt⁺": "singlet", "OEt⁻": "singlet"}, "in_ωB97M-V_eV": {"adiabatic ionisation energy, to OEt⁺ (rearranged)": 6.28, "adiabatic electron affinity": 1.55}, "notes": ["OEt⁺ has 1 stretched or broken C–H bond (1.89 Å) and 1 new O–H contact at a bonding distance (0.98 Å).", "In the search's def2-SVP, the lowest form with the neutral's bonds is a triplet 3.9 eV higher, which may not be a minimum."]}], "thresholds": [{"bond dissociation energy at 0 K": "Si(OMe)3(OEt) → Si(OMe)3 + OEt", "eV": {"ωB97M-V": 5.34, "PBE0-D3(BJ)": 5.0, "r²SCAN-D4": 4.94, "B2GP-PLYP-D3(BJ)": 5.31}, "agreement": "They agree on its sign, and span 0.40 eV (7% of ωB97M-V's).", "of_which_eV": {"zero-point": -0.24, "spin–orbit": 0.0}}, {"dissociative ionisation": "e⁻ + Si(OMe)3(OEt) → Si(OMe)3⁺ + OEt + 2 e⁻", "eV": {"ωB97M-V": 11.29, "PBE0-D3(BJ)": 11.17, "r²SCAN-D4": 11.16, "B2GP-PLYP-D3(BJ)": 11.29}, "agreement": "They agree on its sign, and span 0.13 eV (1% of ωB97M-V's).", "of_which_eV": {"zero-point": -0.18, "spin–orbit": 0.0}, "dissociation_energy_of_Si(OMe)3(OEt)⁺_into_these_in_ωB97M-V_eV": 1.83}, {"dissociative ionisation": "e⁻ + Si(OMe)3(OEt) → Si(OMe)3 + OEt⁺ (rearranged) + 2 e⁻", "eV": {"ωB97M-V": 11.62, "PBE0-D3(BJ)": 11.41, "r²SCAN-D4": 11.38, "B2GP-PLYP-D3(BJ)": 11.6}, "agreement": "They agree on its sign, and span 0.24 eV (2% of ωB97M-V's).", "of_which_eV": {"zero-point": -0.12, "spin–orbit": 0.0}, "dissociation_energy_of_Si(OMe)3(OEt)⁺_into_these_in_ωB97M-V_eV": 2.16}, {"dissociative attachment": "e⁻ + Si(OMe)3(OEt) → Si(OMe)3⁻ + OEt", "eV": {"ωB97M-V": 3.81, "PBE0-D3(BJ)": 3.7, "r²SCAN-D4": 3.72, "B2GP-PLYP-D3(BJ)": 4.01}, "agreement": "They agree on its sign, and span 0.31 eV (8% of ωB97M-V's).", "of_which_eV": {"zero-point": -0.31, "spin–orbit": 0.0}}, {"dissociative attachment": "e⁻ + Si(OMe)3(OEt) → Si(OMe)3 + OEt⁻", "eV": {"ωB97M-V": 3.8, "PBE0-D3(BJ)": 3.54, "r²SCAN-D4": 3.44, "B2GP-PLYP-D3(BJ)": 3.7}, "agreement": "They agree on its sign, and span 0.36 eV (9% of ωB97M-V's).", "of_which_eV": {"zero-point": -0.23, "spin–orbit": 0.0}}, {"ion pair": "e⁻ + Si(OMe)3(OEt) → Si(OMe)3⁺ + OEt⁻ + e⁻", "eV": {"ωB97M-V": 9.75, "PBE0-D3(BJ)": 9.71, "r²SCAN-D4": 9.66, "B2GP-PLYP-D3(BJ)": 9.68}, "agreement": "They agree on its sign, and span 0.09 eV (1% of ωB97M-V's).", "of_which_eV": {"zero-point": -0.17, "spin–orbit": 0.0}}]}], "notes": ["In ωB97M-V the lowest dissociative ionisation here is e⁻ + Si(OMe)3(OEt) → Si(OMe)2(OEt)⁺ + OCH3 + 2 e⁻, at 11.22 eV. It's the lowest in the other methods too.", "In ωB97M-V the lowest dissociative attachment here is e⁻ + Si(OMe)3(OEt) → Si(OMe)3 + OEt⁻, at 3.80 eV. It's the lowest in the other methods too."]}, "structures": [{"species": "Si(OMe)3(OEt)", "spin": "singlet", "in_ωB97X-D3(BJ)": {"parts": [{"part": "Si", "count": 1, "Hirshfeld_charge_e": 0.55}, {"part": "OMe", "count": 3, "distances_Å": {"Si–O": 1.63}, "Hirshfeld_charge_e": -0.14}, {"part": "OEt", "count": 1, "distances_Å": {"Si–O": 1.627}, "Hirshfeld_charge_e": -0.13}], "angles_degrees": {"O–Si–O": [107, 114, 115]}, "zero_point_energy_eV": 5.487, "atoms_Å": "Si 0.000 0.000 0.000; C 2.233 -1.177 -0.873; O 0.927 -0.694 -1.147; H 2.658 -1.575 -1.807; H 2.208 -1.981 -0.119; H 2.888 -0.369 -0.503; C 0.550 2.593 -0.325; O 0.557 1.445 0.509; H -0.475 2.851 -0.636; H 1.163 2.434 -1.229; H 0.975 3.435 0.243; C -0.642 -0.663 2.508; O 0.011 -0.994 1.292; H -0.274 0.296 2.908; H -1.734 -0.591 2.364; H -0.435 -1.458 3.240; C -2.851 -1.758 -0.547; C -2.179 -0.714 -1.424; O -1.471 0.252 -0.649; H -3.428 -2.464 -1.165; H -3.541 -1.278 0.165; H -2.104 -2.330 0.026; H -2.931 -0.160 -2.009; H -1.487 -1.194 -2.138"}}, {"species": "Si(OMe)3(OEt)⁺", "spin": "doublet", "⟨S²⟩_in_ωB97M-V": 0.75, "starts_relaxed": {"by the learned potential": 40, "by DFT": 3}, "in_ωB97X-D3(BJ)": {"parts": [{"part": "Si", "count": 1, "Hirshfeld_charge_e": 0.62, "Hirshfeld_spin": 0.01}, {"part": "OMe", "count": 2, "distances_Å": {"Si–O": 1.588}, "Hirshfeld_charge_e": -0.03, "Hirshfeld_spin": 0.02}, {"part": "OMe", "count": 1, "distances_Å": {"Si–O": 1.598}, "Hirshfeld_charge_e": -0.04, "Hirshfeld_spin": 0.0}, {"part": "OEt", "count": 1, "distances_Å": {"Si–O": 1.775}, "Hirshfeld_charge_e": 0.47, "Hirshfeld_spin": 0.91}], "angles_degrees": {"O–Si–O": [100, 101, 104, 114, 115, 119]}, "zero_point_energy_eV": 5.424, "atoms_Å": "Si 0.000 0.000 0.000; C 2.007 1.507 1.125; O 1.354 0.275 0.783; H 1.920 1.666 2.209; H 3.067 1.416 0.854; H 1.558 2.355 0.586; C 0.592 -2.668 -0.171; O -0.139 -1.488 -0.551; H 1.541 -2.400 0.314; H 0.787 -3.246 -1.084; H -0.025 -3.265 0.515; C -0.136 1.427 -2.318; O -0.571 1.126 -0.979; H 0.884 1.840 -2.302; H -0.163 0.520 -2.939; H -0.825 2.176 -2.729; C -3.378 -0.551 0.442; C -2.489 0.563 1.153; O -1.242 0.015 1.268; H -4.386 -0.113 0.406; H -2.991 -0.736 -0.568; H -3.371 -1.468 1.044; H -2.906 0.721 2.160; H -2.488 1.450 0.499"}}], "notes_on_the_results": {"doubts": ["OEt keeps 1 imaginary mode, of up to 64i cm⁻¹, which pushing the atoms that way didn't remove."]}, "run_times": ["ωB97X-D3(BJ) relaxations of a neutral species, with its vibrations, and its single points in four functionals and with spin–orbit coupling, and its ions at that structure, its Hartree–Fock orbitals and its dipole in small fields, in PySCF, 3 runs (16 to 24 atoms): 677 to 1,844 s each on 8 vCPUs (AMD EPYC, Intel Xeon).", "search over the ions' shapes, conformers and spins, with the learned potential OrbMol-v2, 5 runs (5 to 24 atoms): 34 to 208 s each on 4 vCPUs (AMD EPYC, Intel Xeon).", "ωB97X-D3(BJ) relaxations of a cation, with its vibrations, and its single points in four functionals and with spin–orbit coupling, in PySCF, 3 runs (16 to 24 atoms): 380 to 3,997 s each on 8 vCPUs (AMD EPYC).", "ωB97X-D3(BJ) relaxations of an anion, in PySCF (24 atoms): 1,324 s on 8 vCPUs (AMD EPYC).", "ωB97X-D3(BJ) relaxations of an anion, with its vibrations, and its single points in four functionals and with spin–orbit coupling, in PySCF, 2 runs (16 to 19 atoms): 639 to 990 s each on 8 vCPUs (AMD EPYC).", "ωB97X-D3(BJ) relaxations of a neutral species, with its vibrations, and its single points in four functionals and with spin–orbit coupling, and its ions at that structure, its Hartree–Fock orbitals and its dipole in small fields, in PySCF, 2 runs (5 to 8 atoms): 64 to 363 s each on 4 vCPUs (AMD EPYC).", "ωB97X-D3(BJ) relaxations of a cation, with its vibrations, and its single points in four functionals and with spin–orbit coupling, in PySCF, 2 runs (5 to 8 atoms): 71 to 271 s each on 4 vCPUs (AMD EPYC).", "ωB97X-D3(BJ) relaxations of an anion, with its vibrations, and its single points in four functionals and with spin–orbit coupling, in PySCF, 2 runs (5 to 8 atoms): 70 to 289 s each on 4 vCPUs (AMD EPYC)."]}